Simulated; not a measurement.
{"series": "β-Hydride elimination from OMe in Zn(OMe)Z, in the gas", "what_changes": "the ligand Z, which stays", "about": "These values are gathered from the members' own records, and the series may have further members that aren't given here. A pair of members is compared in the methods that have both. The methods disagree on it if two put it in opposite orders, each by more than any stated margin, and it's otherwise too close to tell if one is within that margin. Signs are counted likewise. A percentage is null where the mean size is within the margin. Agreement between methods doesn't show that they're right.", "quantities": [{"quantity": "the reaction's enthalpy at 298 K, in kJ/mol", "methods_and_checks": ["Single points, in Gaussian bases, on PBE0-D3(BJ) structures, with shared vibrational and spin–orbit terms. CCSD(T) is in a triple-zeta basis, with MP2's correction to quadruple zeta. A member may never have been made. The check that follows covers only the members that are marked as within it. On 16 measured enthalpies of reductive elimination (of H2, CH4, SiH4 or a halogen, mostly from groups 13 and 14), ωB97M-V is off by a mean of 11 kJ/mol (3.7%), and passes the marks that were set beforehand."], "members": [{"member": "ZnH(OMe) (Z = H)", "ωB97M-V": 122.5, "PBE0-D3(BJ)": 134.0, "r²SCAN-D4": 135.0, "ωB97M(2)": 126.6, "CCSD(T)": 129.5}, {"member": "ZnMe(OMe) (Z = Me)", "ωB97M-V": 119.9, "PBE0-D3(BJ)": 131.7, "r²SCAN-D4": 131.6, "ωB97M(2)": 123.9, "CCSD(T)": 126.1}, {"member": "ZnCl(OMe) (Z = Cl)", "ωB97M-V": 94.9, "PBE0-D3(BJ)": 107.1, "r²SCAN-D4": 105.1, "ωB97M(2)": 99.6, "CCSD(T)": 103.4}, {"member": "Zn(OMe)2 (Z = OMe, methoxo)", "ωB97M-V": 94.1, "PBE0-D3(BJ)": 106.3, "r²SCAN-D4": 104.6, "ωB97M(2)": 98.2, "CCSD(T)": 101.2}], "agreement": {"margin": 4.0, "all methods": {"on_each_member's_sign": {"agree": 4, "disagree": 0}, "on_each_pair's_order": {"agree": 4, "disagree": 0, "too_close_to_tell": 2}}, "PBE0-D3(BJ) against ωB97M-V": {"on_each_member's_sign": {"agree": 4, "disagree": 0}, "on_each_pair's_order": {"agree": 4, "disagree": 0, "too_close_to_tell": 2}, "mean_difference": 11.9, "mean_absolute_difference_as_percent_of_the_mean_size": 11.1, "mean_absolute_difference_in_changes_between_members_as_percent_of_their_mean_size": 2.3}, "r²SCAN-D4 against ωB97M-V": {"on_each_member's_sign": {"agree": 4, "disagree": 0}, "on_each_pair's_order": {"agree": 4, "disagree": 0, "too_close_to_tell": 2}, "mean_difference": 11.2, "mean_absolute_difference_as_percent_of_the_mean_size": 10.4, "mean_absolute_difference_in_changes_between_members_as_percent_of_their_mean_size": 7.4}, "ωB97M(2) against ωB97M-V": {"on_each_member's_sign": {"agree": 4, "disagree": 0}, "on_each_pair's_order": {"agree": 4, "disagree": 0, "too_close_to_tell": 2}, "mean_difference": 4.22, "mean_absolute_difference_as_percent_of_the_mean_size": 3.9, "mean_absolute_difference_in_changes_between_members_as_percent_of_their_mean_size": 1.9}, "CCSD(T) against ωB97M-V": {"on_each_member's_sign": {"agree": 4, "disagree": 0}, "on_each_pair's_order": {"agree": 4, "disagree": 0, "too_close_to_tell": 2}, "mean_difference": 7.2, "mean_absolute_difference_as_percent_of_the_mean_size": 6.7, "mean_absolute_difference_in_changes_between_members_as_percent_of_their_mean_size": 6.4}}}, {"quantity": "the saddle point's enthalpy over the separate reactants at 298 K, in kJ/mol", "methods_and_checks": ["Single points, in Gaussian bases, on PBE0-D3(BJ) structures, with shared vibrational and spin–orbit terms. CCSD(T) is in a triple-zeta basis, with MP2's correction to quadruple zeta. A member may never have been made. The check that follows covers only the members that are marked as within it. A check on 9 measured activation energies (of β-hydride elimination from alkyls of B, Al and Ga, and of the decay of SiH4, Si2H6 and GeH4) missed its marks, as only 5 gave a saddle in PBE0. With ωB97M-V added for such saddles, 9 of the same cases give one, and ωB97M-V is off by a mean of 10 kJ/mol (6.3%), and most on Si2H6, whose saddle lies under its products. Its changes between like molecules are 83% off, and too few are clear for a verdict."], "members": [{"member": "ZnH(OMe) (Z = H)", "ωB97M-V": 152.4, "PBE0-D3(BJ)": 150.0, "r²SCAN-D4": 139.8, "ωB97M(2)": 156.3, "CCSD(T)": 152.6}, {"member": "ZnMe(OMe) (Z = Me)", "ωB97M-V": 154.6, "PBE0-D3(BJ)": 151.6, "r²SCAN-D4": 141.3, "ωB97M(2)": 158.5, "CCSD(T)": 155.4}, {"member": "ZnCl(OMe) (Z = Cl)", "ωB97M-V": 155.0, "PBE0-D3(BJ)": 152.9, "r²SCAN-D4": 144.0, "ωB97M(2)": 159.1, "CCSD(T)": 153.7}, {"member": "Zn(OMe)2 (Z = OMe, methoxo)", "ωB97M-V": 155.1, "PBE0-D3(BJ)": 152.4, "r²SCAN-D4": 142.9, "ωB97M(2)": 158.9, "CCSD(T)": 154.4}], "agreement": {"margin": 4.0, "all methods": {"on_each_member's_sign": {"agree": 4, "disagree": 0}, "on_each_pair's_order": {"agree": 0, "disagree": 0, "too_close_to_tell": 6}}, "PBE0-D3(BJ) against ωB97M-V": {"on_each_member's_sign": {"agree": 4, "disagree": 0}, "on_each_pair's_order": {"agree": 0, "disagree": 0, "too_close_to_tell": 6}, "mean_difference": -2.55, "mean_absolute_difference_as_percent_of_the_mean_size": 1.7, "mean_absolute_difference_in_changes_between_members_as_percent_of_their_mean_size": null}, "r²SCAN-D4 against ωB97M-V": {"on_each_member's_sign": {"agree": 4, "disagree": 0}, "on_each_pair's_order": {"agree": 0, "disagree": 0, "too_close_to_tell": 6}, "mean_difference": -12.3, "mean_absolute_difference_as_percent_of_the_mean_size": 8.0, "mean_absolute_difference_in_changes_between_members_as_percent_of_their_mean_size": null}, "ωB97M(2) against ωB97M-V": {"on_each_member's_sign": {"agree": 4, "disagree": 0}, "on_each_pair's_order": {"agree": 0, "disagree": 0, "too_close_to_tell": 6}, "mean_difference": 3.93, "mean_absolute_difference_as_percent_of_the_mean_size": 2.5, "mean_absolute_difference_in_changes_between_members_as_percent_of_their_mean_size": null}, "CCSD(T) against ωB97M-V": {"on_each_member's_sign": {"agree": 4, "disagree": 0}, "on_each_pair's_order": {"agree": 0, "disagree": 0, "too_close_to_tell": 6}, "mean_difference": -0.25, "mean_absolute_difference_as_percent_of_the_mean_size": 0.5, "mean_absolute_difference_in_changes_between_members_as_percent_of_their_mean_size": null}}}]}